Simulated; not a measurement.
{"formula": "C10H5FN2", "space_group": "P-1", "property": "relaxed structure and formation energy", "method": {"name": "r²SCAN+rVV10", "program": "dft", "known_error": "On molecular and organic crystals with hydrogen in our tests, none with a Hubbard U, it put 14 formation energies 0.1 eV per atom below their measured enthalpies, and made volumes 5% too small, on average. Its competing phases and elements may have used any of our builds. Put on one zero, their energies agreed within 0.13 meV per atom in nine of ten, but about one magnetic run in fifty ended in another state."}, "notes": ["The hull is built from a list of measured and predicted phases of these elements, in the same method. Most of those were relaxed by a learned potential and then loosely by DFT, which in a few left the potential's cell as it was.", "The formation energy leaves out zero-point energy, which matters with so much hydrogen.", "The cohesive energy is relative to free atoms, and not to free molecules.", "An organic compound can lie far above the hull and still keep, since its bonds change only over high barriers.", "The groups are judged by their atoms' distances, and leave out bonds to metals.", "A label such as C1 counts that element's sites, in the structure's order.", "The formation energy is relative to graphite, H₂ molecules, N₂ molecules and F₂ molecules.", "Our list of phases has no other structure of this formula, so none was compared.", "In a crystal of molecules, the gap in r²SCAN+rVV10 was typically 35 to 45% narrower than by G₀W₀ in our tests."], "structure": {"cell": {"a": 6.818, "b": 7.029, "c": 8.896, "alpha": 104.68, "beta": 99.49, "gamma": 102.98}, "sites": [["C", "2i", 0.0053, 0.3869, 0.1728], ["C", "2i", 0.02, 0.0869, 0.7602], ["C", "2i", 0.0501, 0.7469, 0.9881], ["C", "2i", 0.0896, 0.2183, 0.9146], ["C", "2i", 0.1904, 0.0111, 0.2962], ["C", "2i", 0.1955, 0.4938, 0.2719], ["C", "2i", 0.2055, 0.6209, 0.4266], ["C", "2i", 0.2627, 0.846, 0.0525], ["C", "2i", 0.3345, 0.9792, 0.2063], ["C", "2i", 0.3896, 0.4934, 0.2345], ["H", "2i", 0.1247, 0.5938, 0.7749], ["H", "2i", 0.1247, 0.0589, 0.6833], ["H", "2i", 0.2529, 0.2971, 0.9575], ["H", "2i", 0.3708, 0.8147, 0.979], ["H", "2i", 0.4972, 0.0575, 0.2579], ["N", "2i", 0.2132, 0.727, 0.5517], ["N", "2i", 0.45, 0.5047, 0.7931], ["F", "2i", 0.2579, 0.1413, 0.445]], "relaxed_in": "r²SCAN+rVV10", "before_relaxation": {"source": "a measured one from the Crystallography Open Database", "space_group": "P-1", "cell": {"a": 6.954, "b": 7.366, "c": 9.149, "alpha": 107.19, "beta": 99.04, "gamma": 102.85}, "sites": [["C", "2i", 0.0113, 0.3902, 0.1749], ["C", "2i", 0.0198, 0.0884, 0.7639], ["C", "2i", 0.0459, 0.7442, 0.987], ["C", "2i", 0.0893, 0.2198, 0.9173], ["C", "2i", 0.1844, 0.0052, 0.2911], ["C", "2i", 0.1953, 0.4945, 0.2713], ["C", "2i", 0.2085, 0.62, 0.4284], ["C", "2i", 0.252, 0.8408, 0.0501], ["C", "2i", 0.3225, 0.9722, 0.2027], ["C", "2i", 0.3863, 0.4941, 0.2322], ["H", "2i", 0.101, 0.598, 0.7822], ["H", "2i", 0.109, 0.059, 0.694], ["H", "2i", 0.235, 0.284, 0.9552], ["H", "2i", 0.347, 0.816, 0.985], ["H", "2i", 0.463, 0.038, 0.247], ["N", "2i", 0.2196, 0.7208, 0.5525], ["N", "2i", 0.4595, 0.5042, 0.7956], ["F", "2i", 0.251, 0.1346, 0.4401]]}}, "values": {"formation_energy_eV_per_atom": 0.044, "energy_above_hull_meV_per_atom": 397, "cohesive_energy_eV_per_atom": 5.47, "band_gap_eV": 2.42, "gap_is_direct": false, "least_direct_gap_eV": 2.49, "density_g_per_cm3": 1.46, "volume_Å3_per_atom": 10.85, "magnetic_order": "none", "covalent_groups_of_non_metals_per_formula_unit": {"C10H5FN2": 1}, "dimensions_of_bonding": 0, "is_polar": false, "nearest_neighbours_Å": {"C–H": 1.08, "C–N": 1.16, "C–F": 1.34, "C–C": 1.37}, "neighbours": {"C1, C2, C4, C8 and C9": "1 H at 1.08 to 1.09 Å and 2 C at 1.37 to 1.43 Å (C–C–C 118 to 131°)", "C3 and C6": "3 C at 1.37 to 1.43 Å", "C5": "1 F at 1.34 Å and 2 C at 1.39 Å", "C7 and C10": "1 N at 1.16 Å and 1 C at 1.42 Å (N–C–C 179°)", "H1, H2, H3, H4 and H5": "1 C at 1.08 to 1.09 Å", "N1 and N2": "1 C at 1.16 Å", "F": "1 C at 1.34 Å"}, "lowest_mixture_of_other_formulas": [{"formula": "C", "share_of_atoms": 0.528}, {"formula": "NH4F", "space_group": "P-43m", "share_of_atoms": 0.333, "formation_energy_eV_per_atom": -0.962, "structure_is_from": "our own calculations"}, {"formula": "C3H6N6", "space_group": "P2_1/c", "share_of_atoms": 0.139, "formation_energy_eV_per_atom": -0.23}], "energy_above_that_mixture_meV_per_atom": 397}, "measured": ["Measured at an unlisted temperature: a = 6.954 Å, b = 7.366 Å, c = 9.149 Å, α = 107.19°, β = 99.04° and γ = 102.85° (Akhmadiev et al., RSC Advances, 2021; COD 7242924). The relaxed volume is 7.8% smaller. In the measured cell, the relaxed fractional coordinates put every atom but H within 0.09 Å of its measured place, and every H within 0.24 Å. A measured place of H is often rough, above all where it was found with X-rays, which hardly see H and put it too near the atom that it is bonded to.", "Measured: volume 11.77 Å³/atom (293 K, diffraction)."], "notes_on_the_results": {"notes": ["DFT reaches this structure both by itself and after a learned potential has taken the relaxation's first steps. No distortion of lower symmetry was looked for, except any that an order of spins or orbitals brings, so the crystal may be unstable against one.", "Its volume ends 8% smaller than in the measured structure from which it began. The calculation leaves out thermal and zero-point expansion.", "The strongest bonds, judged by their lengths, form separate C₁₀H₅N₂F groups, and the shortest contact between those is H–N at 2.31 Å. Between atoms other than H it is C–C at 3.23 Å.", "The NH₄F in the mixture lies 11 meV per atom below a measured form, which is in space group P6_3mc (COD 2107259).", "No moments survive from a start with parallel spins.", "The band gap is indirect, from the zone-boundary point k = (0.5, −0.5, 0) to the zone-boundary point k = (0, 0.5, −0.5). The least direct gap lies at the zone-boundary point k = (0, 0.5, −0.5). Here k is in the reciprocal axes of the conventional cell."]}, "run_times": {"relaxation_and_ground_state": ["The learned potential PET-MAD, first guess at the structure, which DFT may not use (36 atoms): 24 s on 4 vCPUs (AMD EPYC).", "r²SCAN+rVV10 single point, 2 runs (36 atoms, 36 k-points, spin-polarised): 8 s each on 16 vCPUs (AMD EPYC).", "r²SCAN+rVV10 relaxation, 4 runs (36 atoms): from 9 s (30 k-points, 2 steps) to 33 s (36 k-points, 13 steps) on 16 vCPUs (AMD EPYC), summing to 63 s.", "r²SCAN+rVV10 single point with band energies, 3 runs (36 atoms, 30 k-points): from 5 s (bands at 29 k-points) to 27 s (bands at 106 k-points) on 16 vCPUs (AMD EPYC), summing to 39 s.", "Together these used 33 vCPU-minutes."]}}